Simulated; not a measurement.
{"formula": "YScW2N6", "space_group": "C2/c", "property": "Seebeck coefficient against doping and temperature", "of": {"carriers": "electrons"}, "method": {"name": "Boltzmann equation at a constant relaxation time, on HSE06's bands with spin–orbit coupling, as our own script fitted them to its levels and r²SCAN's", "program": "The DFT code and BoltzTraP2 26.3.1", "known_error": "In our only tests with gaps over 1 eV in r²SCAN, on three oxides and TiCoSb, whose gaps reach 2.2 eV, it fell short of all 14 measured coefficients, typically by a third."}, "notes": ["BoltzTraP2 interpolated the bands from 304 k-points that symmetry leaves distinct, and misses further points near the edges by about 1 meV.", "Each mass is that of one parabolic band with as many electrons and the same conductivity or Seebeck coefficient.", "The values without an axis are for grains of all orientations side by side. In so low a symmetry the axes are the conductivity's principal ones, which are found anew at each doping and temperature.", "While one sign of carrier conducts, the coefficient depends on how the relaxation time changes with energy, and not on its length. The second set of values has scattering in proportion to the density of states, which in doped crystals missed measurements by more, nearly always falling short, and sometimes had the wrong sign.", "The highest power factor is sought among the dopings of 10¹⁷ to 10²¹ per cm³ that give the coefficient the carriers' own sign, and leave the Fermi level within 0.5 eV of the gap.", "Doping only moves the Fermi level in the static crystal's bands, which is crude at 10²¹ per cm³. Phonon drag and polarons are left out, and whether the crystal can be so doped or so heated isn't calculated.", "The remaining notes are on the crystal's structure and ground state.", "The gap in r²SCAN is typically 20 to 30% too narrow, by our tests."], "structure": {"cell": {"a": 11.277, "b": 9.448, "c": 6.204, "beta": 114.81}, "sites": [["Y", "4e", 0, 0.0959, 0.25], ["Sc", "4e", 0, 0.7289, 0.25], ["W", "8f", 0.2064, 0.4146, 0.187], ["N", "8f", 0.1131, 0.1084, 0.6708], ["N", "8f", 0.1223, 0.2504, 0.1483], ["N", "8f", 0.145, 0.462, 0.8657]], "relaxed_in": "r²SCAN", "starting_structure": "a calculated one from the Alexandria database"}, "values": {"net_doping_per_cm3": [1e+18, 1e+19, 1e+20, 1e+21], "seebeck_coefficient_microvolt_per_K": {"300 K": [-583, -385, -194, -57], "600 K": [-668, -470, -275, -104], "900 K": [-719, -521, -324, -140]}, "seebeck_coefficient_with_scattering_by_density_of_states_microvolt_per_K": {"300 K": [-535, -338, -154, -3], "600 K": [-614, -416, -220, -42], "900 K": [-661, -463, -266, -81]}, "seebeck_coefficient_by_axis_microvolt_per_K": {"best conducting": {"300 K": [-583, -385, -193, -54], "600 K": [-665, -467, -272, -101], "900 K": [-716, -518, -321, -138]}, "second": {"300 K": [-583, -386, -194, -52], "600 K": [-666, -468, -272, -100], "900 K": [-716, -518, -321, -136]}, "third": {"300 K": [-582, -384, -198, -70], "600 K": [-681, -483, -289, -118], "900 K": [-733, -534, -338, -152]}}, "conductivity_over_relaxation_time_1e18_per_ohm_m_s": {"300 K": [0.022, 0.22, 2.1, 16], "600 K": [0.018, 0.18, 1.7, 13], "900 K": [0.014, 0.14, 1.4, 11]}, "conductivity_over_relaxation_time_by_axis_1e18_per_ohm_m_s": {"best conducting": {"300 K": [0.037, 0.37, 3.6, 26], "600 K": [0.03, 0.3, 2.9, 22], "900 K": [0.023, 0.23, 2.2, 18]}, "second": {"300 K": [0.017, 0.17, 1.7, 12], "600 K": [0.014, 0.14, 1.4, 10], "900 K": [0.011, 0.11, 1.1, 8.4]}, "third": {"300 K": [0.011, 0.11, 1.1, 9.6], "600 K": [0.0099, 0.099, 0.97, 8.4], "900 K": [0.0083, 0.083, 0.82, 7.1]}}, "fermi_level_above_the_conduction_band_bottom_eV": {"300 K": [-0.11, -0.05, 0.02, 0.15], "600 K": [-0.28, -0.17, -0.04, 0.13], "900 K": [-0.48, -0.3, -0.12, 0.09]}, "conductivity_mass_in_electron_masses": {"300 K": [1.3, 1.3, 1.3, 1.8], "600 K": [1.6, 1.6, 1.6, 2.1], "900 K": [2.0, 2.0, 2.1, 2.5]}, "seebeck_mass_in_electron_masses": {"300 K": [2.0, 2.0, 2.0, 1.9], "600 K": [1.9, 1.9, 1.9, 1.9], "900 K": [1.9, 1.9, 1.9, 1.9]}, "highest_power_factor_over_relaxation_time_1e10_W_per_m_K2_s": {"300 K": 8.3, "600 K": 17, "900 K": 23}, "doping_at_that_power_factor_per_cm3": {"300 K": 2e+20, "600 K": 4e+20, "900 K": 6e+20}, "seebeck_coefficient_at_that_power_factor_microvolt_per_K": {"300 K": -156, "600 K": -166, "900 K": -177}, "gap_of_these_bands_eV": 2.95}, "ground_state": {"method": "r²SCAN", "program": "dft", "energy_above_hull_meV_per_atom": 35, "magnetic_order": "none"}, "notes_on_the_results": {"notes": ["The bands are r²SCAN's, corrected by a fit to HSE06's own levels at 38 k-points. Near the edges the fit misses a point that is left out of it by about 3 meV, on average.", "The bands have a gap of 2.95 eV, against a gap of 2.26 eV in r²SCAN with spin–orbit coupling.", "Within 0.3 eV of their bottom, the conduction bands have minima at a point near k = (0, 0.67, 0) (2 valleys), at a point near k = (0.3, 0, −0.37) (2 valleys, 0.19 eV higher) and at a point near k = (0.23, 0, −0.39) (2 valleys, 0.29 eV higher). Here k is in the reciprocal axes of the conventional cell. Valleys with a barrier of under 15 meV between them count as one."]}, "run_times": {"this_property": ["r²SCAN+SOC single point with band energies, 8 runs (20 atoms, 32 k-points): from 11 s (bands at 7 k-points) to 71 s (bands at 88 k-points) on 16 vCPUs, summing to 4.2 min.", "Gaussian-process model of a hybrid's correction to the bands, 3 runs: 2 s each on 4 vCPUs (Intel Xeon), summing to 6 s.", "HSE06+SOC single point with band energies, 3 runs (20 atoms, 18 k-points, light settings): from 64 s to 2.0 min (both of those: bands at 9 k-points) on 32 vCPUs (Intel Xeon), summing to 4.5 min.", "BoltzTraP2, band interpolation and Boltzmann transport (20 atoms, 14 bands, 304 irreducible k-points): 5 s on 4 vCPUs (Intel Xeon).", "BoltzTraP2, band interpolation and search for valleys (20 atoms, 14 bands, 304 irreducible k-points): 2 s on 4 vCPUs (Intel Xeon).", "Together these used 3.5 vCPU-hours."]}}